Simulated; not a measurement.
{"formula": "NpI5", "space_group": "P-1", "property": "Mössbauer parameters", "of": {"nucleus": "237Np"}, "method": {"name": "r²SCAN+rVV10", "program": "dft", "known_error": "In our tests its isomer shifts missed 6 measured ones by 6 mm/s on average, of a range of 92."}, "notes": ["The parameters are for atoms at rest. They are calculated with harder PAW data than usual. Velocities are for the γ ray of 59.54 keV. The coupling is eQVzz, for the ground level's tabulated quadrupole moment Q of +3886 mb (Stone, IAEA, INDC(NDS)-0833, 2021).", "The isomer shift is against NpAl₂, from the density at the nucleus by a straight line that is fitted to the measured shifts of 6 sites. So few sites, of which only one is in a metal, make the known error itself unsure. The one of Np(VI) was missed by 16 mm/s when it was left out of the fit. We haven't compared this nucleus's calculated couplings with measured ones.", "Spin–orbit coupling is left out, which can move the gradients at and beside Np and I. In our tests it moved some heavy elements' by next to nothing, and Bi's in Bi₂Se₃ by over half.", "The gradients are those of the magnetic state, whose order, uneven filling of the orbitals or slight distortion can give a site a gradient or an asymmetry that the structure's symmetry forbids.", "The remaining notes are on the crystal's structure and ground state.", "A partly filled 5f shell has several states in r²SCAN, and a calculation can end in one that is up to 0.1 eV per atom above the lowest, with another gap and another ranking of the magnetic orders. An order of the 5f electrons can distort a crystal far more here than it really does: in our tests it strained a cubic one by 3.5%.", "The ground state's moments on neptunium are the spins alone, without the orbital moments that spin–orbit coupling brings. The real moments on neptunium, and their order, may be quite different, or they may vanish.", "r²SCAN puts the filled 5f levels of neptunium too high and the empty ones too low, so the real gap may be much wider than r²SCAN's, as it was by 1.5 to 2 eV in our tests of three dioxides.", "The ground state's band edges weren't searched for again with spin–orbit coupling, so its gap with that may be too wide. The ground state's two gaps alone don't show whether spin–orbit coupling has inverted the bands.", "With spin–orbit coupling a gap in r²SCAN+rVV10 is usually too narrow, unless the bands are inverted, so it needn't be nearer the real one than the gap without.", "r²SCAN+rVV10 can choose the wrong magnetic order, or give one to a crystal that really has none."], "structure": {"cell": {"a": 7.884, "b": 8.002, "c": 9.459, "alpha": 106.24, "beta": 94.18, "gamma": 108.51}, "sites": [["Np", "2i", 0.0577, 0.4409, 0.2369], ["I", "2i", 0.1479, 0.3565, 0.5372], ["I", "2i", 0.1516, 0.3669, 0.9184], ["I", "2i", 0.2692, 0.1777, 0.2117], ["I", "2i", 0.2705, 0.8942, 0.8541], ["I", "2i", 0.3829, 0.7679, 0.3375]], "relaxed_in": "r²SCAN+rVV10", "starting_structure": "a guess, made by putting other elements into a structure that a learned potential had relaxed, and scaling its cell"}, "values": {"sites": {"Np": {"isomer_shift_mm_per_s": 2, "quadrupole_coupling_mm_per_s": null}}}, "ground_state": {"method": "r²SCAN+rVV10", "program": "dft", "energy_above_hull_meV_per_atom": 127, "magnetic_order": "antiferromagnetic"}, "notes_on_the_results": {"notes": ["At Np the calculation gives a quadrupole coupling eQVzz of +24.85 mm/s, from Vzz = +12.7 at 86° to its shortest bond (to I) and η = 0.82, with Vzz in 10²¹ V/m².", "No quadrupole coupling is given as a value, since the f shell may be partly filled, and this calculation can't be relied on for which of its orbitals are filled.", "No hyperfine field is given, since at Np it usually comes mostly from the 5f electrons' orbital moment, which needs spin–orbit coupling.", "The remaining notes are on the crystal's structure and ground state.", "The crystal's relaxation began in space group C2/c with 12 atoms in the primitive cell, and didn't keep that symmetry."]}, "run_times": {"this_property": ["r²SCAN+rVV10 single point with electric field gradients (24 atoms, 96 k-points, spin-polarised, 800 eV cutoff): 26 min on 32 vCPUs (Intel Xeon)."]}}